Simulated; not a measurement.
{"material": "amorphous SiO₂/largely crystalline HfO₂ with an oxide layer of 75% La and 25% Lu", "family": "dipole layers between amorphous silica and largely crystalline hafnia", "design": {"dopant": "Lu", "codopant": "La", "share": 75}, "added_cations_1e14_per_cm2": {"La": 5.44, "Lu": 1.81}, "method": "Learned potentials made this structure. NEP89 quenched the two films, and PET-MAD relaxed them, and then, with every mass set to 25 u, melted the middle of the stack at 5000 K, held it at 3200 K for 4.5 ps, cooled it to 1400 K in 9 ps and then to 100 K, and relaxed it. r²SCAN at 500 eV (PAW, Γ point, dipole correction) then relaxed it for up to 12 steps, towards 0.12 eV/Å. Atoms tagged 0 stayed where the potentials put them, and those tagged 2 moved as one body. The undoped stacks' and crystalline oxides' values were calculated beforehand in the DFT code, with the same PAW files. A threshold shift is the vacuum step of a blank, which is the same stack with a layer of HfO₂, less this stack's.", "check_against_measurements": "This method missed its check: for six elements, differences between mean shifts were 0.32 V off, where 0.25 was allowed and predicting no change gives 0.44. That supports a large change's direction, and not its size. The other quantities are unchecked. No measured shift was compared for Lu.", "limits": "There is no silicon channel, gate metal or fixed charge, and the layer was put at the interface by hand. The potentials have no explicit long-range electrostatics. PET-MAD's energies favour large dipoles more than r²SCAN's do, so it probably exaggerates differences between layers. The slab's free faces can set its gap. The melt's height is fixed by an assumed volume for each oxide, which the added thickness mostly repeats.", "note": "This is one small glass. Its step scatters from glass to glass by 0.6 to 1.2 V, depending on the layer, so only the mean of many is a prediction. A state's shares are as the DFT code divides it among the atoms, and another division would give other shares.", "zero_of_the_shifts": "The blank only adds HfO₂ to HfO₂, which should shift nothing, yet its vacuum step lies 0.26 ± 0.05 V from that of the stack with no layer, for an unknown cause. So the zero of these shifts is unsure by about that much, and those from the blank were mostly more negative than the measured ones.", "threshold_shift_of_all_cells_V": {"mean": -0.518, "standard_error": 0.065, "cells": 128, "mean_from_the_stack_with_no_layer": -0.254}, "r2SCAN": {"vacuum_step_hafnia_less_silica_eV": -0.48, "slab_gap_eV": 4.003, "highest_filled_state_shares": {"Si": 0.0, "O": 0.95, "Hf": 0.05, "La": 0.0, "Lu": 0.0}, "lowest_empty_state_shares": {"Si": 0.01, "O": 0.05, "Hf": 0.01, "La": 0.94, "Lu": 0.0}, "threshold_shift_V": -1.303, "largest_force_left_eV_per_angstrom": 0.102, "dopants": {"La": {"effective_coordination_number": 5.98, "oxygen_bond_angstrom": 2.49, "share_of_its_oxygens_on_Si": 0.61, "share_of_its_oxygens_on_Hf": 0.61}, "Lu": {"effective_coordination_number": 4.89, "oxygen_bond_angstrom": 2.175, "share_of_its_oxygens_on_Si": 0.73, "share_of_its_oxygens_on_Hf": 0.36}}, "Si_O_Si_bridges": 36, "oxygens_on_one_Si": 24, "O_O_bonds": 0}, "structure_from_the_learned_potentials": {"cell_angstrom": [10.5, 10.5, 30.0], "elements": "Si Si Si O O Si O Si O O O O O Si O Si O Si O O O Si O O Si O O O O O Si Si Si O Si Si O Si O O O O Si O Si O O O O O Si Si O O O Si Si O O O Si O O Si O O O O O O O O O O Hf O Hf Hf Hf O O Hf O O O O O O Hf Hf O Hf Hf O O Hf Hf O O Hf Hf Hf O O O Hf O Hf O Hf Hf O O O O O Hf O O Hf O O O O O O O O O O Hf O O O O O Hf O O Hf O O O Hf La O O La O O O La Lu Lu La O O La O La O O O O", "tags": "01111111100001010101110111110010001100111110011111000000000100001001011121112222112112211221212212122121211122121112112211112121121122212122222111111111111111111111", "positions_angstrom": [[6.223, 4.49, 6.765], [6.335, 3.867, 9.88], [8.684, 2.611, 11.106], [2.778, 6.751, 14.11], [3.523, 3.525, 19.788], [10.467, 4.955, 11.768], [0.541, 4.754, 10.21], [1.949, 5.35, 14.297], [1.137, 4.933, 12.892], [4.187, 0.811, 6.114], [7.568, 8.087, 6.216], [6.368, 3.982, 8.293], [7.666, 4.291, 6.017], [3.256, 4.303, 18.378], [9.73, 7.758, 7.697], [4.141, 1.014, 12.322], [4.166, 2.169, 8.309], [9.914, 7.773, 12.699], [9.373, 4.705, 7.952], [9.729, 6.391, 11.835], [3.914, 8.748, 11.867], [5.349, 8.209, 11.501], [4.89, 8.663, 6.57], [0.972, 5.496, 15.576], [6.965, 7.015, 17.016], [5.879, 4.068, 14.638], [4.746, 4.13, 10.291], [6.299, 9.33, 10.655], [3.679, 10.112, 8.408], [10.27, 10.38, 7.425], [6.904, 9.432, 9.129], [9.988, 9.17, 8.439], [6.169, 7.696, 7.025], [6.127, 0.39, 8.59], [5.229, 5.419, 11.156], [4.542, 3.898, 13.73], [9.416, 6.224, 5.668], [9.2, 7.764, 6.162], [9.473, 2.806, 9.734], [4.88, 5.224, 12.718], [4.472, 3.943, 17.377], [0.965, 8.324, 12.514], [0.88, 10.369, 15.468], [8.571, 9.499, 9.116], [10.389, 3.931, 8.964], [1.453, 8.905, 15.108], [8.922, 1.153, 11.718], [7.089, 2.646, 10.642], [6.836, 5.166, 10.804], [9.181, 8.988, 11.921], [9.216, 4.729, 6.321], [3.746, 9.859, 6.788], [6.428, 7.874, 8.649], [5.076, 3.48, 6.16], [2.205, 9.547, 6.247], [0.645, 10.102, 6.092], [0.906, 2.618, 6.422], [0.977, 9.071, 9.059], [0.717, 1.18, 5.62], [2.653, 0.341, 12.61], [3.995, 2.358, 6.688], [5.842, 6.102, 6.727], [2.51, 2.918, 6.296], [4.596, 0.791, 9.071], [4.362, 0.978, 10.658], [0.59, 2.769, 8.042], [10.373, 3.712, 5.745], [10.428, 0.547, 14.329], [10.183, 8.895, 5.396], [4.125, 9.186, 14.884], [5.405, 0.304, 13.068], [4.263, 2.59, 12.814], [9.755, 4.628, 22.781], [6.202, 4.212, 19.854], [8.869, 0.834, 15.66], [6.018, 6.644, 18.281], [1.006, 0.493, 23.074], [6.255, 8.401, 24.171], [2.751, 3.155, 24.174], [6.255, 9.875, 22.782], [2.08, 3.431, 17.628], [8.093, 9.809, 18.638], [6.254, 1.903, 22.589], [4.617, 9.984, 17.292], [1.189, 8.292, 20.558], [4.503, 1.858, 24.546], [1.004, 1.863, 24.546], [6.384, 7.956, 12.716], [6.524, 2.315, 20.385], [9.754, 3.157, 24.174], [2.756, 9.878, 22.788], [9.714, 1.799, 20.476], [6.251, 3.154, 24.173], [7.392, 0.23, 16.961], [1.005, 7.111, 24.547], [9.758, 8.406, 24.175], [4.764, 10.146, 19.328], [2.755, 1.905, 22.588], [3.719, 8.444, 19.468], [4.504, 0.491, 23.073], [4.502, 5.74, 23.067], [9.971, 6.914, 20.35], [6.258, 7.152, 22.584], [4.451, 6.05, 20.996], [8.0, 1.858, 24.545], [0.934, 9.729, 19.205], [2.932, 5.882, 18.592], [2.523, 1.993, 20.494], [8.005, 7.108, 24.54], [1.004, 5.744, 23.071], [6.254, 6.092, 20.184], [1.0, 4.305, 24.6], [8.071, 8.128, 17.406], [0.979, 0.568, 20.965], [5.766, 1.542, 18.769], [4.503, 4.299, 24.595], [5.683, 10.326, 15.435], [1.061, 5.798, 20.947], [9.76, 1.907, 22.59], [2.755, 8.404, 24.173], [4.933, 6.892, 10.64], [8.381, 2.932, 19.504], [4.469, 0.893, 20.948], [7.914, 0.789, 20.906], [8.003, 4.301, 24.596], [8.134, 6.112, 20.875], [9.757, 9.878, 22.787], [10.067, 6.039, 18.532], [6.497, 9.242, 19.597], [6.254, 4.625, 22.781], [2.717, 6.943, 20.411], [10.143, 10.017, 16.565], [4.506, 7.106, 24.54], [2.753, 7.155, 22.587], [9.765, 7.157, 22.588], [2.678, 0.652, 18.945], [8.003, 5.74, 23.069], [9.568, 8.678, 19.431], [2.751, 4.627, 22.785], [8.004, 0.49, 23.074], [4.507, 9.548, 24.598], [8.003, 9.55, 24.599], [1.007, 9.553, 24.604], [2.8, 8.664, 13.515], [10.271, 7.422, 16.474], [9.831, 0.589, 18.881], [9.293, 3.821, 12.062], [10.348, 3.875, 17.858], [6.042, 7.578, 15.795], [8.85, 2.696, 16.279], [5.153, 1.652, 15.762], [7.078, 6.17, 14.06], [7.472, 10.186, 12.411], [3.453, 1.725, 17.084], [3.57, 7.864, 16.915], [3.14, 4.227, 14.491], [7.723, 5.698, 16.394], [6.574, 3.324, 16.914], [9.273, 7.438, 14.151], [0.667, 10.236, 11.179], [1.515, 8.46, 17.781], [1.949, 0.876, 16.044], [0.768, 2.98, 19.985], [7.525, 10.487, 14.458]]}, "structure_after_r2SCAN": {"cell_angstrom": [10.5, 10.5, 30.0], "elements": "Si Si Si O O Si O Si O O O O O Si O Si O Si O O O Si O O Si O O O O O Si Si Si O Si Si O Si O O O O Si O Si O O O O O Si Si O O O Si Si O O O Si O O Si O O O O O O O O O O Hf O Hf Hf Hf O O Hf O O O O O O Hf Hf O Hf Hf O O Hf Hf O O Hf Hf Hf O O O Hf O Hf O Hf Hf O O O O O Hf O O Hf O O O O O O O O O O Hf O O O O O Hf O O Hf O O O Hf La O O La O O O La Lu Lu La O O La O La O O O O", "tags": "01111111100001010101110111110010001100111110011111000000000100001001011121112222112112211221212212122121211122121112112211112121121122212122222111111111111111111111", "positions_angstrom": [[6.223, 4.49, 6.765], [6.288, 3.88, 9.882], [8.652, 2.618, 11.076], [2.69, 6.745, 14.246], [3.632, 3.712, 19.63], [10.475, 4.937, 11.749], [0.58, 4.709, 10.209], [1.911, 5.301, 14.321], [1.133, 4.934, 12.881], [4.187, 0.811, 6.114], [7.568, 8.087, 6.216], [6.368, 3.982, 8.293], [7.666, 4.291, 6.017], [3.398, 4.486, 18.214], [9.73, 7.758, 7.697], [4.138, 1.043, 12.287], [4.166, 2.169, 8.309], [9.989, 7.741, 12.609], [9.373, 4.705, 7.952], [9.719, 6.364, 11.751], [3.931, 8.743, 11.833], [5.336, 8.166, 11.425], [4.89, 8.663, 6.57], [0.864, 5.374, 15.549], [7.092, 7.026, 16.836], [5.931, 4.105, 14.439], [4.686, 4.126, 10.225], [6.253, 9.328, 10.6], [3.679, 10.112, 8.408], [10.27, 10.38, 7.425], [6.905, 9.437, 9.101], [9.988, 9.17, 8.439], [6.169, 7.696, 7.025], [6.127, 0.39, 8.59], [5.108, 5.423, 11.112], [4.514, 3.923, 13.668], [9.416, 6.224, 5.668], [9.2, 7.764, 6.162], [9.437, 2.824, 9.708], [4.667, 5.264, 12.643], [4.634, 4.196, 17.224], [1.041, 8.235, 12.378], [0.928, 10.564, 15.249], [8.571, 9.499, 9.116], [10.389, 3.931, 8.964], [1.429, 9.09, 14.878], [8.88, 1.156, 11.677], [7.059, 2.666, 10.629], [6.74, 5.167, 10.848], [9.245, 8.984, 11.886], [9.216, 4.729, 6.321], [3.746, 9.859, 6.788], [6.428, 7.874, 8.649], [5.076, 3.48, 6.16], [2.205, 9.547, 6.247], [0.645, 10.102, 6.092], [0.906, 2.618, 6.422], [0.977, 9.071, 9.059], [0.717, 1.18, 5.62], [2.679, 0.34, 12.585], [3.995, 2.358, 6.688], [5.842, 6.102, 6.727], [2.51, 2.918, 6.296], [4.596, 0.791, 9.071], [4.356, 0.999, 10.638], [0.59, 2.769, 8.042], [10.373, 3.712, 5.745], [10.542, 0.731, 14.043], [10.183, 8.895, 5.396], [4.204, 9.169, 14.767], [5.424, 0.349, 13.004], [4.223, 2.619, 12.744], [9.873, 4.843, 22.599], [6.358, 4.298, 19.763], [8.916, 1.024, 15.277], [6.231, 6.813, 18.2], [1.124, 0.708, 22.892], [6.372, 8.617, 23.989], [2.868, 3.37, 23.992], [6.372, 10.091, 22.6], [2.222, 3.616, 17.465], [8.296, 9.961, 18.212], [6.372, 2.118, 22.407], [4.793, 10.058, 17.1], [1.285, 8.468, 20.361], [4.62, 2.074, 24.364], [1.122, 2.079, 24.364], [6.417, 7.88, 12.588], [6.542, 2.381, 20.218], [9.872, 3.372, 23.992], [2.874, 10.093, 22.606], [9.798, 1.99, 20.233], [6.369, 3.369, 23.991], [7.504, 0.613, 16.738], [1.122, 7.327, 24.365], [9.875, 8.621, 23.993], [4.908, 10.318, 19.107], [2.873, 2.121, 22.406], [3.874, 8.62, 19.335], [4.622, 0.707, 22.891], [4.62, 5.955, 22.885], [10.096, 7.077, 20.125], [6.375, 7.367, 22.402], [4.564, 6.211, 20.82], [8.118, 2.074, 24.363], [1.095, 9.892, 19.006], [3.045, 6.062, 18.439], [2.601, 2.187, 20.308], [8.123, 7.324, 24.358], [1.122, 5.96, 22.889], [6.392, 6.172, 20.07], [1.118, 4.521, 24.418], [8.103, 8.297, 16.996], [1.083, 0.76, 20.774], [5.708, 1.761, 18.526], [4.621, 4.515, 24.413], [5.688, 10.468, 15.234], [1.184, 5.993, 20.768], [9.878, 2.123, 22.408], [2.873, 8.619, 23.991], [4.862, 6.885, 10.537], [8.44, 2.966, 19.102], [4.66, 1.094, 20.755], [8.027, 1.048, 20.79], [8.12, 4.516, 24.414], [8.276, 6.29, 20.704], [9.875, 10.093, 22.605], [10.2, 6.135, 18.358], [6.731, 9.587, 19.288], [6.371, 4.84, 22.599], [2.843, 7.125, 20.263], [10.133, 10.247, 16.299], [4.624, 7.322, 24.358], [2.871, 7.37, 22.405], [9.883, 7.373, 22.406], [2.816, 0.82, 18.768], [8.121, 5.955, 22.887], [9.753, 8.737, 18.983], [2.869, 4.843, 22.603], [8.122, 0.705, 22.892], [4.624, 9.764, 24.416], [8.121, 9.765, 24.417], [1.124, 9.769, 24.422], [2.827, 8.596, 13.48], [10.399, 7.572, 16.371], [9.973, 0.698, 18.703], [9.286, 3.813, 12.041], [10.436, 4.029, 17.496], [6.055, 7.355, 15.632], [8.926, 2.877, 15.883], [5.14, 1.778, 15.537], [7.197, 6.078, 13.925], [7.487, 10.118, 12.292], [3.513, 1.921, 16.917], [3.816, 7.886, 16.834], [3.126, 4.2, 14.49], [7.918, 5.717, 16.324], [6.726, 3.298, 16.858], [9.403, 7.413, 14.076], [0.716, 10.274, 11.209], [1.697, 8.677, 17.54], [1.989, 1.044, 15.885], [0.866, 3.149, 19.772], [7.558, 10.423, 14.316]]}, "run_times": ["melt and quench of 2 cells with the learned potential PET-MAD, 64 runs (164 atoms): 2,238 to 6,788 s each on 4 vCPUs (AMD EPYC, Intel Xeon).", "r²SCAN relaxation, 128 runs (164 atoms): 142 to 1,430 s each on 16 vCPUs (AMD EPYC, Intel Xeon).", "HSE06 single point, 4 runs (164 atoms): 454 to 847 s each on 16 vCPUs (AMD EPYC, Intel Xeon)."]}